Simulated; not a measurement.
{"formula": "MgZrO3", "space_group": "R3c", "property": "lattice thermal conductivity", "of": {"temperature_K": 600}, "method": {"name": "the phonons' Boltzmann equation with three-phonon, four-phonon and isotope scattering, and wave-like tunnelling between branches, on forces from r²SCAN", "program": "The DFT code, phono3py 4.13 and FourPhonon 1.3, with our own scripts for the force constants", "known_error": "In our test of r²SCAN near 300 K on 44 crystals that are bonded in three dimensions, it lay typically 13% above single crystals' measured values and 50% above polycrystals', and one in ten was off by a factor of 2."}, "notes": ["The crystal is taken as perfectly ordered, and any mixing of its elements on one kind of site, as in a solid solution, would usually lower the conductivity, and greatly if their masses differ widely.", "The conductivity is a mean over directions, for the perfect lattice as it is at 0 K, whether or not that survives to this temperature.", "The force constants were fitted to the forces in 142 randomly displaced supercells, with Born charges found by perturbation theory with r²SCAN.", "The strongest bonds set the cubic forces' share, which says little of a loosely held atom.", "The carriers' medians are weighted by the heat that each mode carries, and that of the free path needn't be the product of the other two. These medians follow whichever modes still carry the heat, so more scattering can raise them.", "Branches are counted from the lowest at each wavevector.", "The phonons' mesh has 1,089 wavevectors, and a listed mode's share of the heat is that of all its equivalent wavevectors together. The modes nearest Γ also stand for the longer waves that the mesh misses, so their shares, and those of the lowest frequencies, depend on the mesh.", "Tunnelling between branches is in the conductivity, and is left out of the shares of the heat and of the medians.", "The grains' walls are taken to scatter every phonon. The values by axis within one grain have the bulk crystal's tunnelling.", "Wavevectors q are in the reciprocal axes of the conventional cell.", "The remaining notes are on the crystal's structure and ground state.", "The gap in r²SCAN is typically 20 to 30% too narrow, by our tests."], "caution": "The crystal's structure or ground state is in some doubt; see the notes after the results.", "values": {"conductivity_W_per_m_K": 5.1, "conductivity_by_axis_W_per_m_K": {"a": 5.0, "b": 5.0, "c": 5.2}, "isotopically_pure_conductivity_W_per_m_K": 5.1, "conductivity_in_100_nm_grains_W_per_m_K": 3.8, "conductivity_by_axis_within_one_100_nm_grain_W_per_m_K": {"a": 3.8, "b": 3.8, "c": 3.9}, "frequency_below_which_heat_is_carried_in_100_nm_grains_cm-1": {"50%": 101, "90%": 312}, "percent_of_heat_by_the_lowest_three_branches_in_100_nm_grains": 79, "lattice_thermal_diffusivity_mm2_per_s": 1.5, "isochoric_heat_capacity_MJ_per_m3_K": 3.34, "heat_carriers": {"median_free_path_nm": 20, "median_speed_km_per_s": 4.0, "median_lifetime_ps": 4.7, "percent_of_heat_capacity_that_carries_half_the_heat": 0.66}, "frequency_below_which_heat_is_carried_cm-1": {"50%": 80, "90%": 192}, "percent_of_heat_by_frequency_cm-1": {"0 to 50": 21, "50 to 100": 40, "100 to 150": 23, "150 to 200": 7, "200 to 250": 1, "250 to 300": 1, "300 to 350": 3, "over 350": 5}, "percent_of_heat_by_branch": {"1": 27, "2": 31, "3": 26, "4": 3, "5": 2, "6": 2, "7 to 30": 9}, "modes_that_carry_the_most_heat": [{"branch": 3, "at": "q = (1/11, 0, 0)", "equivalent_wavevectors": 6, "frequency_cm-1": 52, "speed_km_per_s": 7.7, "lifetime_ps": 16, "percent_of_heat": 7.0}, {"branch": 1, "at": "q = (1/11, 0, 0)", "equivalent_wavevectors": 6, "frequency_cm-1": 28, "speed_km_per_s": 4.2, "lifetime_ps": 38, "percent_of_heat": 4.8}, {"branch": 2, "at": "q = (1/11, 0, 1/3)", "equivalent_wavevectors": 6, "frequency_cm-1": 44, "speed_km_per_s": 4.2, "lifetime_ps": 31, "percent_of_heat": 3.9}, {"branch": 2, "at": "q = (1/11, 0, 0)", "equivalent_wavevectors": 6, "frequency_cm-1": 29, "speed_km_per_s": 4.3, "lifetime_ps": 25, "percent_of_heat": 3.4}, {"branch": 3, "at": "q = (0, 0, 1/3)", "equivalent_wavevectors": 2, "frequency_cm-1": 56, "speed_km_per_s": 6.9, "lifetime_ps": 21, "percent_of_heat": 3.4}, {"branch": 1, "at": "q = (0, 1/11, 1/3)", "equivalent_wavevectors": 6, "frequency_cm-1": 43, "speed_km_per_s": 4.1, "lifetime_ps": 24, "percent_of_heat": 3.0}, {"branch": 3, "at": "q = (1/11, 0, 1/3)", "equivalent_wavevectors": 6, "frequency_cm-1": 76, "speed_km_per_s": 7.1, "lifetime_ps": 5.5, "percent_of_heat": 2.0}, {"branch": 2, "at": "q = (0, 1/11, 1/3)", "equivalent_wavevectors": 6, "frequency_cm-1": 46, "speed_km_per_s": 4.3, "lifetime_ps": 14, "percent_of_heat": 1.9}], "heat_capacity_weighted_anharmonic_linewidth_percent_of_frequency": 3.6, "cubic_forces_at_classical_thermal_displacements_percent_of_harmonic": 21, "four_phonon_percent_of_heat_carrying_phonons_scattering": 7, "tunnelling_percent_of_conductivity": 12}, "structure": {"cell": {"a": 5.288, "c": 14.237}, "sites": [["Mg", "6a", 0, 0, 0], ["Zr", "6a", 0, 0, 0.2119], ["O", "18b", 0.0326, 0.3642, 0.2724]], "relaxed_in": "r²SCAN", "starting_structure": "a calculated one from the Alexandria database"}, "ground_state": {"method": "r²SCAN", "program": "dft", "energy_above_hull_meV_per_atom": 48, "magnetic_order": "none"}, "notes_on_the_results": {"notes": ["The conductivity would be 7% higher without four-phonon scattering, and unchanged in the relaxation-time approximation.", "Our own correction for the longest sound waves, which phono3py's mesh samples poorly, gives 13% of the conductivity.", "Tunnelling isn't calculated again for the mean values without four-phonon scattering, with one isotope of each element and in grains, but is held at 0.62 W/(m K).", "By the fitted force constants, the lowest optical mode at Γ is 199 cm⁻¹, moving the atoms mostly along c, with 63% of its kinetic energy on Zr and 34% on Mg; and the lowest mode of the waves that double the cell, at q = (0, 1/2, 1), is 123 cm⁻¹, with 72% of its kinetic energy on Zr, 18% on O and 10% on Mg.", "A separate calculation of its harmonic spectrum, by frozen waves, found no imaginary mode at its own wavevectors.", "The remaining notes are on the crystal's structure and ground state.", "Learned potentials relaxed some other structures of this formula and put them higher, and DFT didn't calculate them, so one may still be lower."]}, "run_times": {"this_property": ["Drawing of randomly displaced supercells: 2 s on 4 vCPUs (Intel Xeon).", "r²SCAN single point, 146 runs: from 6 s (30 atoms, 12 k-points) to 44 s (40 atoms, 12 k-points) on 4 vCPUs, summing to 39 min.", "r²SCAN DFPT permittivity and Born charges with their ground state (10 atoms, 108 k-points, further k-points of its own for the field's response): 13 s on 4 vCPUs (Intel Xeon 6975P-C).", "phono3py and FourPhonon, phonon Boltzmann transport with three-phonon scattering and randomly sampled four-phonon processes, after a fit of force constants to given forces (10 atoms, 1,089 three-phonon q-points): 5.0 min on 16 vCPUs (AMD EPYC).", "Together these used 3.9 vCPU-hours."]}}